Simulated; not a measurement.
{"series": "Mn in the voids of amorphous diborides", "what_changes": "the metal", "about": "These values are gathered from the members' own records, and the series may have further members that aren't given here. A pair of members is compared in the methods that have both. The methods disagree on it if two put it in opposite orders, each by more than any stated margin, and it's otherwise too close to tell if one is within that margin. Signs are counted likewise. A percentage is null where the mean size is within the margin. Agreement between methods doesn't show that they're right.", "quantities": [{"quantity": "the mean solution energy of an extra atom that was put into a void, against its element, in eV", "methods_and_checks": ["Plane-wave PAW DFT, on paths that a learned potential proposed, in cells of 100 to 120 atoms that learned potentials quenched. The other methods are single points on them, and PBEsol's and RPBE's are scaled to their own volumes. This missed its check. It rests on three loose measurements of Cu's activation energy, with a mark of 25% on average. The last probably includes the energy of solution, and our mean top over the element is 58% under it. We found no value that we could use for amorphous Ta–N, Ta–Si–N, Ti–Si–N, W–N or a carbide. In 32 scored cases in metallic glasses the same barrier was on average 53% off, and too low in all. So these single hops' barriers and rates shouldn't be taken for those of long-range diffusion. No solution energy was checked. Sites differ, so in nitrides and carbides a case's mean solution energy has a standard error of about 0.24 eV (34% of its typical size), and its mean barrier one of 0.23 eV (18%). In other hosts those are 0.16 eV (26%) and 0.18 eV (16%)."], "members": [{"member": "amorphous TiB₂"}, {"member": "amorphous ZrB₂"}, {"member": "amorphous TaB₂"}]}, {"quantity": "the mean barrier of the lowest single hop that was found from where it came to rest, in eV", "methods_and_checks": ["Plane-wave PAW DFT, on paths that a learned potential proposed, in cells of 100 to 120 atoms that learned potentials quenched. The other methods are single points on them, and PBEsol's and RPBE's are scaled to their own volumes. This missed its check. It rests on three loose measurements of Cu's activation energy, with a mark of 25% on average. The last probably includes the energy of solution, and our mean top over the element is 58% under it. We found no value that we could use for amorphous Ta–N, Ta–Si–N, Ti–Si–N, W–N or a carbide. In 32 scored cases in metallic glasses the same barrier was on average 53% off, and too low in all. So these single hops' barriers and rates shouldn't be taken for those of long-range diffusion. No solution energy was checked. Sites differ, so in nitrides and carbides a case's mean solution energy has a standard error of about 0.24 eV (34% of its typical size), and its mean barrier one of 0.23 eV (18%). In other hosts those are 0.16 eV (26%) and 0.18 eV (16%)."], "members": [{"member": "amorphous TiB₂"}, {"member": "amorphous ZrB₂"}, {"member": "amorphous TaB₂"}]}, {"quantity": "the mean energy at that hop's top, against the guest's element, in eV", "methods_and_checks": ["Plane-wave PAW DFT, on paths that a learned potential proposed, in cells of 100 to 120 atoms that learned potentials quenched. The other methods are single points on them, and PBEsol's and RPBE's are scaled to their own volumes. This missed its check. It rests on three loose measurements of Cu's activation energy, with a mark of 25% on average. The last probably includes the energy of solution, and our mean top over the element is 58% under it. We found no value that we could use for amorphous Ta–N, Ta–Si–N, Ti–Si–N, W–N or a carbide. In 32 scored cases in metallic glasses the same barrier was on average 53% off, and too low in all. So these single hops' barriers and rates shouldn't be taken for those of long-range diffusion. No solution energy was checked. Sites differ, so in nitrides and carbides a case's mean solution energy has a standard error of about 0.24 eV (34% of its typical size), and its mean barrier one of 0.23 eV (18%). In other hosts those are 0.16 eV (26%) and 0.18 eV (16%)."], "members": [{"member": "amorphous TiB₂"}, {"member": "amorphous ZrB₂"}, {"member": "amorphous TaB₂"}]}]}